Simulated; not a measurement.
{"formula": "Na2PbSnS4", "space_group": "Pmn2_1", "property": "Mössbauer parameters", "of": {"nucleus": "119Sn"}, "method": {"name": "r²SCAN+rVV10", "program": "dft", "known_error": "In our tests its isomer shifts missed 27 measured ones by 0.12 mm/s on average, and its splittings were typically a quarter off, and too large for tin(II)."}, "notes": ["The parameters are for atoms at rest. Velocities are for the γ ray of 23.87 keV. The splitting has the sign of eQVzz, for the excited level's tabulated quadrupole moment Q of −132 mb (Stone, IAEA, INDC(NDS)-0833, 2021).", "The isomer shift is against CaSnO₃ or SnO₂, from the density at the nucleus by a straight line that is fitted to the measured shifts of 27 sites. How well it ranks similar crystals hasn't been tested.", "Spin–orbit coupling is left out, which can move the gradients at and beside Pb and Sn. In our tests it moved some heavy elements' by next to nothing, and Bi's in Bi₂Se₃ by over half.", "The remaining notes are on the crystal's structure and ground state.", "The gap in r²SCAN+rVV10 is typically 20 to 30% too narrow, by our tests."], "values": {"sites": {"Sn": {"isomer_shift_mm_per_s": 1.31, "quadrupole_splitting_mm_per_s": -0.63, "Vzz_1e21_V_per_m2": 7.19, "asymmetry": 0.64, "Vzz_axis": "at 84° to its shortest bond (to S)"}}}, "structure": {"cell": {"a": 9.96, "b": 7.149, "c": 5.951}, "sites": [["Na", "4b", 0.2431, 0.1925, 0], ["Pb", "2a", 0, 0.7344, 0.0097], ["Sn", "2a", 0, 0.3456, 0.5612], ["S", "2a", 0, 0.3673, 0.9709], ["S", "2a", 0, 0.6747, 0.4717], ["S", "4b", 0.207, 0.1921, 0.4799]], "relaxed_in": "r²SCAN+rVV10", "starting_structure": "a calculated one from the Alexandria database"}, "ground_state": {"method": "r²SCAN+rVV10", "program": "dft", "energy_above_hull_meV_per_atom": 69, "magnetic_order": "none"}, "notes_on_the_results": {"notes": ["By Löwdin's projections, Sn's valence shell holds 1.16 s and 1.98 p electrons, of which the p orbital along the axis of Vzz holds 0.64 electrons, and the two across it 0.67 each on average. These counts move charge from anions to cations, so they compare only between sites with like neighbours, and to about 0.03 electron. In our tests an imbalance of under 0.2 electron followed the gradient poorly. In a few test crystals an s electron was worth about +3.6 mm/s of shift, and a p electron −0.4."]}, "run_times": {"this_property": ["r²SCAN+rVV10 single point with electric field gradients (16 atoms, 90 k-points): 25 s on 4 vCPUs (AMD EPYC).", "r²SCAN+rVV10 single point (16 atoms, 90 k-points): 37 s on 4 vCPUs (Intel Xeon).", "Together these used 4.1 vCPU-minutes."]}}